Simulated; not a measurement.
{"formula": "Fe3Ir", "space_group": "P4/mmm", "property": "magnetic ground state among collinear orders", "method": {"name": "r²SCAN", "program": "dft", "known_error": "On metals of V to Ni other than oxides and halides in our tests, it told rightly whether a magnet has a net moment or is an antiferromagnet in 82 of 96, made strong magnets' net moments 14% too large on average, and gave moments to 13 of 22 that have no magnetic order. Its competing phases and elements may have used one too. Put on one zero, their energies agreed within 0.13 meV per atom in nine of ten, but about one magnetic run in fifty ended in another state."}, "notes": ["The moments are spins alone, and a site's is that within a sphere whose radius is about 0.4 of its atom's shortest bond.", "A label such as Fe1 counts that element's sites, in the structure's order.", "The values with spin–orbit coupling rest on a further run, with no atom moved and the spins started along c. All the others leave it out.", "Moments that are too large can reverse the polarisation's sign, as they do in iron.", "In our tests r²SCAN made most magnetic metals' net moments too large, a few by over half. A weak moment can be several times too large, and even a large one may not be real.", "The magnetic orders were compared without spin–orbit coupling, which is strong on Ir, and can change which is lowest."], "caution": "Some of these results are doubtful; see the notes after them.", "values": {"magnetic_order": "ferromagnetic", "kind_of_order_is_decided_in_this_method": true, "net_moment_μB_per_formula_unit": 9.54, "magnetisation_T": 2.18, "site_moments_μB": {"Fe1": 2.93, "Fe2": 3.08, "Ir": 0.81}, "spin_polarisation_at_fermi_level_percent": -12, "with_spin_orbit": {"sizes_of_spin_moments_μB": {"Fe": {"from": 2.94, "to": 3.07}, "Ir": 0.8}, "net_spin_moment_μB_per_formula_unit": 9.53}, "without_it_on_the_same_k_points": {"sizes_of_spin_moments_μB": {"Fe": {"from": 2.94, "to": 3.09}, "Ir": 0.82}, "net_spin_moment_μB_per_formula_unit": 9.58}, "list_of_orders": [{"order": "parallel spins", "energy_meV_per_magnetic_atom": 0}, {"order": "spins opposed in 1/4 of the Fe1–Fe2 pairs at 2.55 Å, half of the Fe1–Fe1 pairs at 2.93 Å and 1/4 of the Fe2–Fe2 pairs at 2.95 Å", "energy_meV_per_magnetic_atom": 181}, {"order": "spins opposed in 1/4 of the Fe1–Fe2 pairs at 2.55 Å, none of the Fe1–Fe1 pairs at 2.93 Å and half of the Fe2–Fe2 pairs at 2.95 Å", "energy_meV_per_magnetic_atom": 182}, {"order": "spins opposed in all of the Fe1–Fe2 pairs at 2.55 Å, none of the Fe1–Fe1 pairs at 2.93 Å and none of the Fe2–Fe2 pairs at 2.95 Å", "energy_meV_per_magnetic_atom": 524}]}, "structure": {"cell": {"a": 4.17, "c": 2.93}, "sites": [["Fe", "1a", 0, 0, 0], ["Fe", "2e", 0, 0.5, 0.5], ["Ir", "1c", 0.5, 0.5, 0]], "relaxed_in": "r²SCAN", "starting_structure": "a calculated one from the Alexandria database"}, "ground_state": {"method": "r²SCAN", "program": "dft", "energy_above_hull_meV_per_atom": 0}, "notes_on_the_results": {"notes": ["By their coarse meshes of k-points, the list's energies can be several meV off.", "The polarisation is averaged over about 0.1 eV, and is negative since it favours the minority spin.", "This is the lowest state found from 12 collinear starts. The list's distances and energies, per Fe, are from rougher runs with fewer k-points, on the structure relaxed from parallel spins. With the two compared states relaxed and with the full k-points, the best other state lies 171 meV per Fe higher. The list leaves out further states, from +243 up."]}}